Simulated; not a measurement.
{"formula": "Rb3K4AgF8", "space_group": "C2/m", "property": "band gap", "method": {"name": "HSE06, without phonons or spin–orbit coupling, but for the values that name the coupling", "program": "dft"}, "notes": ["Whether the gap is direct is left open, since the calculated cell is nearly 4 copies of a smaller one, whose bands it folds together."], "structure": {"cell": {"a": 13.185, "b": 7.591, "c": 7.594, "beta": 124.75}, "sites": [["Rb", "2a", 0, 0, 0], ["Rb", "4e", 0.25, 0.25, 0], ["K", "2c", 0, 0, 0.5], ["K", "2d", 0, 0.5, 0.5], ["K", "4f", 0.25, 0.25, 0.5], ["Ag", "2b", 0, 0.5, 0], ["F", "4i", 0.2444, 0, 0.7339], ["F", "4i", 0.2554, 0, 0.2663], ["F", "8j", 0.005, 0.2673, 0.2479]], "relaxed_in": "r²SCAN", "starting_structure": "a calculated one from the Alexandria database"}, "values": {"band_gap_eV": 5.27, "gap_type": null, "least_direct_gap_eV": null, "band_gap_with_spin_orbit_eV": 5.22}, "ground_state": {"method": "r²SCAN", "program": "dft", "energy_above_hull_meV_per_atom": 32, "band_gap_eV": 3.78, "magnetic_order": "none"}, "notes_on_the_results": {"notes": ["The gap with spin–orbit coupling is HSE06's, less the 0.05 eV that the coupling takes from the gap in r²SCAN on this structure."], "on_the_method": {"known_error": "In our tests on ten ionic halides to which it gave 4 to 6 eV, HSE06 was 1.1 to 2.6 eV narrower than the measured band gap."}}, "run_times": {"this_property": ["HSE06 single point with band energies (16 atoms, 16 k-points, bands at 4 k-points): 12 s on 16 vCPUs (AMD EPYC).", "r²SCAN+SOC single point with band energies (16 atoms, 3×3×3 k-mesh, with a search for the band edges over many further k-points): 10 s on 16 vCPUs (AMD EPYC).", "Together these used 5.9 vCPU-minutes.", "Of these, the runs added for a study of the band edges with spin–orbit coupling (methods run: r²SCAN+SOC) used 2.7 vCPU-minutes.", "A calculation may also rest on runs that weren't added for it."]}}